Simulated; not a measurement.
{"material": "YAlGe", "space_group": "Cmcm (63)", "method": "Plane-wave PAW DFT in our DFT code, on a perfect, fully ordered crystal, which may really be disordered, or stable only at another pressure or temperature. The main method, r²SCAN, relaxed it at 0 K within its space group, and searched its primitive cell for a lower electronic or magnetic state. Its Fermi surface is in r²SCAN, PBEsol, LAK (the meta-GGA of Lebeda, Aschebrock and Kümmel), HSE06 and r²SCAN with spin–orbit coupling, all from that structure and any moments, with no further search. Spin–orbit coupling is left out unless it's named. The interpolated bands were cut into sheets at a row of energies, for a thermal mean at 295 K, and Chambers's formula was summed over the electrons' semiclassical orbits on them, without magnetic breakdown. Except in any section on phonons, the scattering isn't calculated. Every state is assumed to have either the same mean free path λ or the same relaxation time, whose size then cancels from the weak-field Hall coefficient.", "definitions": "The Hall tensor R is that of E = (R B) × J, and is negative for electrons. Its mean is a third of its trace. The Hall density is 1/|eR|, from that mean, and counts the carriers only for a single round pocket. ρλ is the resistivity times an equal path, and its mean is that of the mean conductivity. The Hall mobility is the size of the mean R over the mean resistivity, so in an anisotropic metal it mixes directions. It's left out where the anisotropy is extreme, or puts it above the mobility for every choice of axes. The ballistic conductance is per area of the named plane. x lies along a, y in the plane of a and b, and z at right angles to both.", "tests": "Our tests, as shares of a Hall tensor's largest component (or of 0.5e-10 m³/C, if that is more), for assumed scattering: in the main method, finer meshes and sheets moved about 4,000 metals' tensors at 0 K by a median 0.3%, about one in 100 by over 10%, and the worst by 56%. Our own sum over the triangles stands in for the orbits where the usual sheets failed, where ρλ differs over tenfold between directions, or where the tensors at 0 and 295 K lie very far apart. In PBEsol, VASP with BoltzTraP2 repeated 131 cells of up to 8 atoms within a median 2.5% for equal paths and 5% for equal times, though a tenth were over about 20% off, and the worst 73%. The finer settings moved the mean transverse magnetoresistance at 100 T nm by a median 0.3% of itself and up to 20%, where it's over 0.001%. HSE06's k-mesh is twice as coarse as the others', and neither it nor the phonons' meshes were tested.", "lab_check": "Our Hall coefficients missed their lab check, which was fixed beforehand for equal paths. In 15 nonmagnetic compounds at room temperature, two of them silicides and none an aluminide, the main method's differed from the measured ones by a median 59%, with one sign wrong, and 5 of 14 elements' signs were wrong too. For equal times the compounds' differed by 57%, with no sign wrong. With the phonons' own scattering they differed by 39%, with no sign wrong, in the 14 that gave a value. Most of the measurements are of films or were read off figures, and three doubtful ones were left out. Other studies of three of our worst misses, which we looked for only afterwards, differ from those used by up to tenfold and lie nearer to ours, so these figures may overstate our errors up to twofold.", "doubts": ["Some of these results are doubtful; see the notes after them."], "with_the_phonons'_scattering": "Its phonons weren't calculated, so its stability is unchecked too.", "Hall_coefficient_at_295_K_for_assumed_scattering_1e-10_m3_C": {"r²SCAN": {"equal_mean_free_paths": {"field along a": 0.752, "field along b": 0.382, "field along c": 10.9, "mean": 4.03}, "equal_relaxation_times": {"field along a": -0.919, "field along b": -3.72, "field along c": 7.45, "mean": 0.939}}, "PBEsol": {"equal_mean_free_paths": {"field along a": 0.311, "field along b": 0.133, "field along c": 11.4, "mean": 3.93}, "equal_relaxation_times": {"field along a": -1.47, "field along b": -3.89, "field along c": 7.79, "mean": 0.811}}, "LAK": {"equal_mean_free_paths": {"field along a": 0.85, "field along b": 0.333, "field along c": 10.8, "mean": 4.0}, "equal_relaxation_times": {"field along a": -0.753, "field along b": -3.67, "field along c": 7.88, "mean": 1.15}}, "HSE06": {"equal_mean_free_paths": {"field along a": 0.833, "field along b": 0.244, "field along c": 11.1, "mean": 4.07}, "equal_relaxation_times": {"field along a": -0.861, "field along b": -3.77, "field along c": 7.61, "mean": 0.993}}, "r²SCAN with spin–orbit coupling": {"equal_mean_free_paths": {"field along a": 0.639, "field along b": 0.25, "field along c": 10.9, "mean": 3.94}, "equal_relaxation_times": {"field along a": -1.04, "field along b": -3.86, "field along c": 7.01, "mean": 0.704}}}, "its_mean_for_equal_paths": {"sign": "All 5 methods with a value have it positive, though they share that assumption.", "range_across_methods_1e-10_m3_C": 0.14, "as_percent_of_their_mean_size": 3.5}, "from_that_mean": {"r²SCAN": {"sign": "as of holes", "Hall_density_1e22_per_cm3": 1.55, "Hall_density_per_atom": 0.314, "Hall_mobility_for_each_nm_of_path_cm2_V_s": 1.93}, "PBEsol": {"sign": "as of holes", "Hall_density_1e22_per_cm3": 1.59, "Hall_density_per_atom": 0.322, "Hall_mobility_for_each_nm_of_path_cm2_V_s": 1.89}, "LAK": {"sign": "as of holes", "Hall_density_1e22_per_cm3": 1.56, "Hall_density_per_atom": 0.316, "Hall_mobility_for_each_nm_of_path_cm2_V_s": 1.93}, "HSE06": {"sign": "as of holes", "Hall_density_1e22_per_cm3": 1.53, "Hall_density_per_atom": 0.311, "Hall_mobility_for_each_nm_of_path_cm2_V_s": 1.95}, "r²SCAN with spin–orbit coupling": {"sign": "as of holes", "Hall_density_1e22_per_cm3": 1.58, "Hall_density_per_atom": 0.321, "Hall_mobility_for_each_nm_of_path_cm2_V_s": 1.88}}, "by_band_in_r²SCAN_for_equal_paths": {"about": "The bands near the Fermi level, upwards in energy, but for those with next to no part. Two that a screw axis sticks together on a face of the zone count as one.", "bands": [{"percent_of_the_conductivity": 56.0, "part_of_the_mean_Hall_coefficient_1e-10_m3_C": 6.41}, {"percent_of_the_conductivity": 44.0, "part_of_the_mean_Hall_coefficient_1e-10_m3_C": -2.38}]}, "magnetoresistance": {"about": "The rise of the resistivity in a field, in % and to no finer than 0.001, for equal paths. It depends only on the field times the path. A mean is over fields and currents along x, y and z. These values have no lab check.", "transverse_mean": {"r²SCAN": {"100 T nm": 1.6, "1000 T nm": 39.0}, "PBEsol": {"100 T nm": 1.7, "1000 T nm": 41.0}, "LAK": {"100 T nm": 1.6, "1000 T nm": 39.0}, "HSE06": {"100 T nm": 1.6, "1000 T nm": 38.0}, "r²SCAN with spin–orbit coupling": {"100 T nm": 1.6, "1000 T nm": 40.0}}, "longitudinal_mean": {"r²SCAN": {"100 T nm": 0.57, "1000 T nm": 15.0}, "PBEsol": {"100 T nm": 0.61, "1000 T nm": 15.0}, "LAK": {"100 T nm": 0.57, "1000 T nm": 15.0}, "HSE06": {"100 T nm": 0.53, "1000 T nm": 14.0}, "r²SCAN with spin–orbit coupling": {"100 T nm": 0.54, "1000 T nm": 14.0}}, "in_r²SCAN_at_100_T_nm": {"field along x": {"current along x": 0.39, "current along y": 0.61, "current along z": 0.72}, "field along y": {"current along x": 1.9, "current along y": 0.87, "current along z": 2.0}, "field along z": {"current along x": 2.4, "current along y": 2.1, "current along z": 0.44}}}, "Fermi_surface": {"r²SCAN": {"rho_lambda_1e-16_ohm_m2": {"along a": 14.6, "along b": 30.7, "along c": 23.2, "mean": 20.8}, "mean_speed_1e5_m_s": 7.54, "ballistic_conductance_1e15_S_m2": {"(001)": 0.333, "(100)": 0.46, "(010)": 0.271, "(110)": 0.44, "(101)": 0.411, "(011)": 0.328, "(111)": 0.4}}, "PBEsol": {"rho_lambda_1e-16_ohm_m2": {"along a": 15.0, "along b": 29.7, "along c": 22.9, "mean": 20.8}, "mean_speed_1e5_m_s": 6.97, "ballistic_conductance_1e15_S_m2": {"(001)": 0.338, "(100)": 0.454, "(010)": 0.277, "(110)": 0.434, "(101)": 0.406, "(011)": 0.332, "(111)": 0.396}}, "LAK": {"rho_lambda_1e-16_ohm_m2": {"along a": 14.7, "along b": 30.6, "along c": 22.8, "mean": 20.8}, "mean_speed_1e5_m_s": 7.69, "ballistic_conductance_1e15_S_m2": {"(001)": 0.338, "(100)": 0.459, "(010)": 0.273, "(110)": 0.439, "(101)": 0.411, "(011)": 0.331, "(111)": 0.4}}, "HSE06": {"rho_lambda_1e-16_ohm_m2": {"along a": 14.6, "along b": 30.4, "along c": 23.8, "mean": 20.9}, "mean_speed_1e5_m_s": 8.4, "ballistic_conductance_1e15_S_m2": {"(001)": 0.326, "(100)": 0.458, "(010)": 0.273, "(110)": 0.439, "(101)": 0.41, "(011)": 0.323, "(111)": 0.398}}, "r²SCAN with spin–orbit coupling": {"rho_lambda_1e-16_ohm_m2": {"along a": 14.6, "along b": 30.7, "along c": 23.5, "mean": 20.9}, "mean_speed_1e5_m_s": 7.5, "ballistic_conductance_1e15_S_m2": {"(001)": 0.329, "(100)": 0.458, "(010)": 0.27, "(110)": 0.438, "(101)": 0.41, "(011)": 0.326, "(111)": 0.398}}}, "at_0_K": {"Hall_coefficient_1e-10_m3_C": {"r²SCAN": {"equal_mean_free_paths": {"field along a": 0.776, "field along b": 1.56, "field along c": 11.5, "mean": 4.61}, "equal_relaxation_times": {"field along a": -0.843, "field along b": -3.48, "field along c": 7.96, "mean": 1.22}}}, "largest_change_of_a_component_with_finer_meshes_and_sheets_in_r²SCAN": {"equal_mean_free_paths": {"1e-10_m3_C": 0.041, "percent_of_the_largest_component": 0.4}, "equal_relaxation_times": {"1e-10_m3_C": 0.017, "percent_of_the_largest_component": 0.2}}}, "copper_calculated_likewise": {"Hall_coefficient_at_295_K_1e-10_m3_C": {"with_the_phonons'_scattering": {"r²SCAN": -0.399, "PBEsol": -0.389, "RPBE": -0.477}, "equal_mean_free_paths": {"r²SCAN": -0.357, "PBEsol": -0.358, "LAK": -0.35, "HSE06": -0.375}, "equal_relaxation_times": {"r²SCAN": -0.452, "PBEsol": -0.453, "LAK": -0.444, "HSE06": -0.472}}, "transverse_magnetoresistance_at_100_T_nm_percent": {"r²SCAN": 0.027, "PBEsol": 0.027, "LAK": 0.027, "HSE06": 0.028}}, "structure_in_r²SCAN": {"conventional_cell": {"lengths_A": [4.0352, 10.4724, 5.7581], "angles_deg": [90.0, 90.0, 90.0]}, "primitive_vectors_A": [[2.0176, -5.2362, 0.0], [2.0176, 5.2362, 0.0], [0.0, 0.0, 5.7581]], "fractional_sites": [["Y", 0.6898, 0.3102, 0.25], ["Y", 0.3102, 0.6898, 0.75], ["Al", 0.0, 0.0, 0.0], ["Al", 0.0, 0.0, 0.5], ["Ge", 0.3949, 0.6051, 0.25], ["Ge", 0.6051, 0.3949, 0.75]]}, "notes_on_the_results": {"doubts": ["For a field along at least one axis, the Hall coefficient's sign depends on the scattering.", "In r²SCAN its ρλ differs 2.1-fold between directions, so a polycrystal's Hall coefficient can lie far from this mean."]}, "run_times": ["r²SCAN relaxation of the crystal, with a search for lower electronic states, in our DFT code (6 atoms): 99 s on 32 vCPUs (AMD EPYC).", "r²SCAN Fermi sheets at 295 K, with their orbits in a magnetic field, in our DFT code (6 atoms): 113 s on 16 vCPUs (AMD EPYC).", "r²SCAN Fermi sheets at 0 K, with their orbits in a magnetic field, in our DFT code, 2 runs (6 atoms): 32 to 78 s each on 16 vCPUs (AMD EPYC, Intel Xeon).", "PBEsol Fermi sheets at 295 K, with their orbits in a magnetic field, in our DFT code (6 atoms): 82 s on 16 vCPUs (AMD EPYC).", "LAK Fermi sheets at 295 K, with their orbits in a magnetic field, in our DFT code (6 atoms): 96 s on 16 vCPUs (Intel Xeon).", "HSE06 Fermi sheets at 295 K, with their orbits in a magnetic field, in our DFT code (6 atoms): 134 s on 16 vCPUs (AMD EPYC).", "r²SCAN with spin–orbit coupling Fermi sheets at 295 K, with their orbits in a magnetic field, in our DFT code (6 atoms): 128 s on 16 vCPUs (AMD EPYC)."]}